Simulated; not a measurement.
{"formula": "CaMnO3", "space_group": "I4/mcm", "property": "magnetic ordering temperature, exchange couplings and magnons", "method": {"name": "r²SCAN linear response, with a classical Monte Carlo", "program": "The DFT code and UppASD 6.0.2"}, "notes": ["These values belong to the calculated collinear order, which may well not be the real one, and another order would have others.", "The spins are turned slightly, with all the electrons free to relax, and the energy is mapped on E = −Σ J e·e over pairs of unit vectors, so a positive J favours parallel spins.", "The response leaves out the U with which the crystal was relaxed.", "The model leaves out anisotropy, which can hold a collinear order against a small gain.", "The Curie–Weiss temperature is much rougher than an ordering temperature, and can have the wrong sign where couplings compete.", "A coupling's neighbours are the number of such pairs that an atom of its first site has, on average.", "With the same couplings, quantum spins S would have mean-field and Curie–Weiss temperatures (S + 1)/S times as large as these classical ones.", "The remaining notes are on the crystal's structure and ground state.", "In our tests on oxides, the gap in r²SCAN with a U missed measured ones by 0.5 eV on average, and was about as often too wide as too narrow.", "r²SCAN+U can choose the wrong magnetic order, or give one to a crystal that really has none."], "caution": "Some of these results are doubtful; see the notes after them.", "values": {"neel_temperature_K": null, "mean_field_temperature_K": null, "curie_weiss_temperature_K": -234, "model_keeps_the_order": false, "magnon_bandwidth_meV": null, "mean_spins_with_what_they_induce_μB": {"Mn": 2.94}, "chief_couplings": [{"pair": "Mn–Mn", "distance_Å": 3.69, "neighbours": 4, "spins": "half opposed", "J_meV": -5.1}, {"pair": "Mn–Mn", "distance_Å": 3.78, "neighbours": 2, "spins": "opposed", "J_meV": -15.6}, {"pair": "Mn–Mn", "distance_Å": 5.22, "neighbours": 4, "spins": "opposed", "J_meV": -1.1}, {"pair": "Mn–Mn", "distance_Å": 5.28, "neighbours": 8, "spins": "half opposed", "J_meV": -1.2}, {"pair": "Mn–Mn", "distance_Å": 7.38, "neighbours": 4, "spins": "parallel", "J_meV": 1.2}]}, "structure": {"cell": {"a": 5.216, "c": 7.57}, "sites": [["Ca", "4b", 0, 0.5, 0.25], ["Mn", "4c", 0, 0, 0], ["O", "4a", 0, 0, 0.25], ["O", "8h", 0.1959, 0.6959, 0]], "relaxed_in": "r²SCAN+U (U = 1.7 eV on Mn)", "starting_structure": "a calculated one from the Open Quantum Materials Database"}, "ground_state": {"method": "r²SCAN+U", "program": "dft", "energy_above_hull_meV_per_atom": 27, "magnetic_order": "antiferromagnetic"}, "notes_on_the_results": {"notes": ["In this calculation it is an insulator.", "All of one atom's couplings add up to: Mn +39.3 meV. In such a sum each counts as positive where it favours this order. The model fades them out between 7 and 14 Å, and each sum is of the faded ones, though the chief couplings are given whole. In the model, parallel spins lie 50 meV per spin above this order, with the structure held.", "Cooled in UppASD, the model ends in another collinear order, 0.73 meV per spin below this order. That gain is 3.6% of the cooled state's energy. In that state the Mn–Mn pairs at 3.69 Å that are parallel in this order have a mean cosine of −1.00, and the Mn–Mn pairs at 5.28 Å that are opposed in this order have a mean cosine of +1.00.", "In a classical Monte Carlo (UppASD) the cooled state orders at 87 K, against 159 K in mean field. Since that state isn't the collinear order that was calculated, neither of its temperatures is given as a value. Couplings from small turns may not hold so far from the calculated order, so they suggest only that turning some spins would lower it.", "The response is on a k-mesh of 108 points, with a smearing of 0.05 eV.", "For Cr, Mn, Fe and Ni, r²SCAN's couplings are usually too strong (judging by Alaei et al., arXiv:2504.15764). Classical spins order too low, which partly hides that in the temperature.", "The remaining notes are on the crystal's structure and ground state.", "Another structure of this formula, one from the Materials Project in space group Pnma, lies 15 meV per atom below the crystal."]}, "run_times": {"this_property": ["r²SCAN single point (20 atoms, 72 k-points, spin-polarised, light settings): 10 s on 4 vCPUs (AMD EPYC).", "r²SCAN single point with exchange couplings (20 atoms, 108 k-points, spin-polarised): 3.5 min on 16 vCPUs (Intel Xeon).", "UppASD, classical Heisenberg Monte Carlo temperature scan with the model's ground state (4 spins and 468 couplings per cell, supercells of some thousands of spins): 3.6 min on 2 vCPUs (AMD EPYC).", "Together these used 64 vCPU-minutes."]}}